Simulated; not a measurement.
{"material": "amorphous Ge₂₃Se₆₈Te₉", "family": "infrared chalcogenide glasses", "design": {"base": "Se", "second": "Te", "second_percent": 9, "third": "Ge", "third_percent": 23, "fourth": null, "fourth_percent": 0}, "nominal_atomic_percent": {"Ge": 23.0, "Se": 68.0, "Te": 9.0}, "method": "One cell of this glass, which learned potentials quenched from the melt and DFT then relaxed. One cell's values scatter about the glass's. The melts were cooled under a load, which was chosen to bring six trial glasses near their measured densities. So fast a quench leaves more disorder than a real glass has, and the composition may really crystallise or unmix. VASP then calculated the cells in r²SCAN+rVV10 at one k-point, without spin. A cell counts as relaxed if no force is over 0.15 eV/Å. A learned potential proposes how the ions follow a strain or a field, and directions in which it slides are pinned. That can leave one cell's modulus a fifth too high. The moduli are Voigt's averages, an upper bound. Neighbours are counted within 0.4 Å of the sum of their covalent radii but not across four-membered rings, and their means are over the atoms. The mean bond length averages each kind of bond's median. The formation energy is from the elements' crystals and molecules, whose runs had their own cutoff and k-meshes, with no correction. The electrons' responses are plain r²SCAN's. The spectrum is of independent electrons on a finer mesh, with the empty bands raised by HSE06's shift. Tauc's line is fitted where α is 100,000 to 400,000 per cm. The index is at 1550 nm, from that spectrum alone. The index leaves out the defects' absorption, below the Tauc gap or under 0.25 eV in r²SCAN. A nearly gapless cell's index can be a fifth from the others'.", "check_against_measurements": {"summary": "Against measurements on chalcogenide films and glasses, this method's mean error, and its root-mean-square error in a change, were: density 3% low and 4% (32 cases, and 1 with no value); Young's modulus 14% low and 20% (32 cases); index 7% high and 11% (18 cases); dielectric constant κ 4% high and 24% (8 cases, and 2 with no value); Tauc gap 22% low and 29% (27 cases). Over amorphous materials of all sorts, they were 1% high and 2% for 50 bond lengths, and 1% high and 13% for 53 coordination numbers. Between like materials the Tauc gap did no better than predicting no change. There were too few cases to judge dielectric constant κ. No formation energy or thermal conductivity was compared.", "properties": {"density": {"bar": "met", "least_change_taken_as_resolved": "10%"}, "Young's modulus": {"bar": "missed, with an error in a change of 20%, against a bar of 13% and 44% for predicting no change", "least_change_taken_as_resolved": "22%"}, "refractive index": {"bar": "missed, with an error in a change of 11%, against a bar of 3.5% and 22% for predicting no change", "least_change_taken_as_resolved": "13%"}, "mean bond length": {"bar": "missed, with an error in a change of 2.7% among films, against a bar of 2% and 22% for predicting no change", "least_change_taken_as_resolved": "4%"}, "mean coordination number": {"bar": "missed, with an error in a change of 13% (15% among films), against a bar of 10% and 69% for predicting no change", "least_change_taken_as_resolved": "17%"}}, "failed": {"Tauc gap, between like materials": "an error in a change of 29%, against a bar of 9% and 24% for predicting no change"}}, "atoms_in_the_cell": {"Ge": 23, "Se": 68, "Te": 9}, "density_g_per_cm3": 4.28, "youngs_modulus_gpa": 13.04, "mean_coordination": 2.46, "mean_bond_length_angstrom": 2.403, "formation_energy_ev_per_atom": -0.125, "static_dielectric_constant": 8.066, "refractive_index": 2.533, "tauc_gap_ev": 1.641, "bulk_modulus_gpa": 9.759, "shear_modulus_gpa": 5.105, "electronic_dielectric_constant": 6.286, "hse06_gap_between_levels_at_gamma_ev": 1.635, "failures": [], "structure_from_the_learned_potential": {"cubic_cell_side_angstrom": 14.713, "positions_angstrom": {"Ge": [[12.824, 4.869, 7.324], [12.032, 8.344, 2.771], [0.015, 5.129, 14.304], [8.228, 2.379, 10.86], [3.529, 3.982, 9.44], [8.508, 14.21, 8.641], [11.397, 13.904, 0.366], [1.99, 10.913, 13.561], [4.825, 0.081, 2.736], [7.909, 0.305, 1.197], [6.752, 8.536, 4.422], [5.121, 0.524, 9.357], [11.407, 9.543, 10.7], [12.049, 5.008, 1.782], [5.47, 5.809, 2.651], [3.952, 3.549, 3.861], [1.758, 4.843, 11.767], [8.888, 6.555, 2.259], [13.743, 8.616, 8.316], [14.164, 10.325, 3.655], [9.186, 12.128, 14.202], [10.042, 5.466, 9.809], [14.393, 13.568, 12.973]], "Se": [[0.488, 13.581, 8.291], [12.255, 11.493, 9.655], [1.272, 9.426, 8.627], [13.066, 14.526, 11.247], [4.643, 0.931, 0.506], [8.85, 2.885, 13.098], [10.189, 6.168, 12.071], [1.619, 6.59, 13.382], [11.211, 9.66, 13.057], [9.774, 4.407, 1.816], [7.098, 0.053, 3.413], [5.132, 4.934, 7.997], [9.889, 0.941, 9.922], [14.5, 3.145, 7.221], [7.282, 10.604, 3.397], [11.058, 4.288, 5.813], [7.112, 13.143, 14.623], [10.861, 3.978, 12.624], [12.729, 6.347, 14.647], [6.683, 9.321, 6.686], [2.4, 9.576, 0.782], [8.166, 12.593, 10.327], [3.416, 1.283, 4.232], [9.871, 7.264, 8.253], [6.201, 4.195, 4.244], [8.506, 6.923, 4.563], [3.927, 3.868, 11.771], [9.243, 8.834, 9.871], [10.618, 11.898, 1.378], [1.903, 14.297, 12.477], [6.628, 2.18, 0.414], [12.563, 6.251, 3.73], [5.438, 6.933, 9.188], [12.077, 4.249, 9.491], [6.941, 6.456, 0.915], [14.436, 11.168, 12.909], [13.887, 9.202, 1.579], [0.814, 14.707, 6.269], [13.713, 14.382, 0.403], [3.029, 9.805, 11.709], [0.045, 12.611, 3.482], [3.876, 12.601, 2.744], [2.561, 4.876, 5.272], [6.638, 0.446, 7.54], [10.027, 13.603, 6.897], [4.624, 7.725, 3.756], [12.263, 10.36, 7.59], [10.202, 0.953, 1.47], [2.889, 12.99, 14.223], [10.517, 13.616, 12.896], [10.095, 8.388, 1.386], [6.147, 1.34, 11.343], [11.968, 9.946, 4.52], [3.274, 1.809, 8.454], [12.656, 13.564, 3.838], [13.922, 6.899, 6.671], [3.74, 4.527, 1.659], [4.605, 8.788, 0.296], [1.602, 5.369, 9.464], [8.881, 10.034, 13.123], [4.691, 8.54, 7.676], [0.633, 3.957, 1.609], [8.016, 4.274, 9.471], [9.78, 0.882, 5.676], [13.053, 7.849, 10.437], [10.54, 2.507, 7.331], [13.195, 2.953, 1.657], [1.278, 9.244, 4.709]], "Te": [[14.51, 3.312, 12.48], [0.346, 0.845, 10.009], [6.131, 11.338, 9.473], [0.398, 3.608, 4.79], [4.028, 12.988, 10.144], [13.194, 0.748, 5.624], [5.221, 11.559, 4.635], [5.333, 9.887, 12.774], [1.57, 10.929, 6.623]]}}, "structure_relaxed_by_dft": {"cubic_cell_side_angstrom": 14.7, "positions_angstrom": {"Ge": [[12.683, 4.734, 7.351], [12.056, 8.338, 2.723], [14.692, 5.164, 14.301], [8.227, 2.325, 11.022], [3.616, 4.008, 9.413], [8.72, 14.245, 8.782], [11.422, 13.915, 0.427], [2.024, 10.92, 13.375], [4.795, 0.178, 2.761], [7.904, 0.345, 1.24], [6.734, 8.595, 4.428], [5.264, 0.51, 9.346], [11.292, 9.462, 10.686], [12.043, 5.014, 1.808], [5.464, 5.851, 2.685], [3.906, 3.606, 3.931], [1.865, 4.821, 11.807], [8.874, 6.562, 2.28], [13.663, 8.556, 8.315], [14.254, 10.269, 3.551], [9.177, 12.129, 14.258], [10.005, 5.331, 9.844], [14.365, 13.57, 12.926]], "Se": [[0.365, 13.535, 8.36], [12.119, 11.424, 9.645], [1.237, 9.318, 8.533], [12.899, 14.501, 11.278], [4.64, 0.987, 0.508], [8.88, 2.895, 13.235], [10.257, 6.102, 12.078], [1.559, 6.638, 13.328], [11.093, 9.554, 13.054], [9.77, 4.412, 1.889], [7.054, 0.187, 3.469], [5.144, 5.031, 7.924], [9.984, 1.122, 9.997], [14.409, 3.072, 7.165], [7.287, 10.665, 3.401], [10.965, 4.299, 5.673], [7.095, 13.124, 0.033], [10.909, 3.894, 12.623], [12.646, 6.316, 14.602], [6.655, 9.437, 6.687], [2.613, 9.832, 0.731], [8.269, 12.618, 10.458], [3.311, 1.337, 4.228], [9.821, 7.114, 8.262], [6.179, 4.223, 4.276], [8.465, 6.947, 4.581], [4.112, 4.044, 11.742], [9.153, 8.709, 9.84], [10.661, 11.882, 1.407], [1.844, 14.356, 12.344], [6.627, 2.221, 0.406], [12.621, 6.269, 3.718], [5.483, 7.0, 9.169], [12.006, 4.075, 9.499], [6.946, 6.376, 0.918], [14.416, 11.178, 12.865], [13.921, 9.118, 1.49], [0.827, 14.61, 6.329], [13.731, 14.406, 0.39], [3.065, 9.779, 11.536], [0.107, 12.565, 3.364], [3.896, 12.661, 2.691], [2.561, 4.961, 5.369], [6.848, 0.422, 7.578], [10.428, 13.704, 7.2], [4.612, 7.792, 3.75], [12.175, 10.289, 7.568], [10.209, 0.927, 1.61], [2.928, 13.011, 13.984], [10.463, 13.665, 12.965], [10.08, 8.385, 1.386], [6.201, 1.165, 11.432], [12.071, 9.938, 4.479], [3.394, 1.798, 8.513], [12.668, 13.394, 3.863], [13.904, 6.751, 6.781], [3.693, 4.593, 1.721], [4.486, 8.542, 0.068], [1.576, 5.234, 9.488], [8.793, 10.064, 13.138], [4.685, 8.644, 7.714], [0.634, 4.08, 1.673], [7.907, 4.226, 9.641], [9.755, 0.627, 5.595], [12.967, 7.795, 10.446], [9.49, 2.733, 6.627], [13.23, 2.977, 1.663], [1.403, 9.208, 4.603]], "Te": [[0.058, 3.16, 12.669], [0.016, 0.9, 9.896], [6.301, 11.352, 9.519], [0.374, 3.792, 4.789], [4.101, 12.974, 9.986], [13.305, 0.717, 5.442], [5.191, 11.601, 4.596], [5.334, 9.751, 12.684], [1.52, 10.857, 6.551]]}}, "run_times": ["melt and quench on a learned NEP in LAMMPS, and an anneal on PET-MAD-S 1.6, 6 runs (100 atoms): 855 to 1,400 s each on 4 vCPUs (AMD EPYC).", "r²SCAN+rVV10 relaxation in VASP, 6 runs (100 atoms): 320 to 1,471 s each on 16 vCPUs (AMD EPYC, Intel Xeon).", "r²SCAN response to a field in VASP, 4 runs (100 atoms): 1,056 to 2,818 s each on 16 vCPUs (AMD EPYC, Intel Xeon).", "r²SCAN+rVV10 force constants in VASP, 4 runs (100 atoms): 448 to 654 s each on 16 vCPUs (AMD EPYC).", "r²SCAN+rVV10 elastic constants in VASP, 6 runs (100 atoms): 786 to 1,167 s each on 16 vCPUs (AMD EPYC).", "HSE06 levels in VASP, 4 runs (100 atoms): 149 to 226 s each on 16 vCPUs (AMD EPYC).", "r²SCAN optical spectrum in VASP, 4 runs (100 atoms): 442 to 784 s each on 16 vCPUs (AMD EPYC)."]}